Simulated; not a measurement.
{"formula": "C10H9BrRu", "space_group": "P2_1/m", "property": "Mössbauer parameters", "of": {"nucleus": "99Ru"}, "method": {"name": "r²SCAN+rVV10", "program": "dft", "known_error": "In our tests its isomer shifts missed 11 measured ones by 0.06 mm/s on average, of a range of 1.9."}, "notes": ["The parameters are for atoms at rest. Velocities are for the γ ray of 89.4 keV. The coupling is eQVzz, for the excited level's tabulated quadrupole moment Q of +231 mb (Stone, IAEA, INDC(NDS)-0833, 2021).", "The isomer shift is against Ru metal, from the density at the nucleus by a straight line that is fitted to the measured shifts of 11 sites. Four of those are complex ions, which we calculated in salts of our own choice. We haven't compared this nucleus's calculated couplings with measured ones.", "The remaining notes are on the crystal's structure and ground state.", "In a crystal of molecules, the gap in r²SCAN+rVV10 was typically 35 to 45% narrower than by G₀W₀ in our tests."], "values": {"sites": {"Ru": {"isomer_shift_mm_per_s": -0.6, "quadrupole_coupling_mm_per_s": 0.94, "Vzz_1e21_V_per_m2": 12.2, "asymmetry": 0.04, "Vzz_axis": "at 36° to its shortest bond (to C)"}}}, "structure": {"cell": {"a": 6.997, "b": 8.861, "c": 7.26, "beta": 108.83}, "sites": [["Ru", "2e", 0.2311, 0.25, 0.4922], ["C", "2e", 0.3544, 0.25, 0.8036], ["C", "2e", 0.471, 0.25, 0.3623], ["C", "4f", 0.0307, 0.1693, 0.6491], ["C", "4f", 0.1485, 0.1694, 0.1912], ["C", "4f", 0.2321, 0.1183, 0.7456], ["C", "4f", 0.348, 0.1195, 0.297], ["H", "2e", 0.6296, 0.25, 0.4462], ["H", "4f", 0.021, 0.0972, 0.1223], ["H", "4f", 0.0977, 0.596, 0.412], ["H", "4f", 0.283, 0.003, 0.7746], ["H", "4f", 0.3977, 0.0037, 0.3219], ["Br", "2e", 0.6323, 0.25, 0.9511]], "relaxed_in": "r²SCAN+rVV10", "starting_structure": "a measured one from the Crystallography Open Database"}, "ground_state": {"method": "r²SCAN+rVV10", "program": "dft", "energy_above_hull_meV_per_atom": 219, "magnetic_order": "none"}, "notes_on_the_results": {"notes": ["By Löwdin's projections, Ru's d orbitals hold 7.13 electrons, and dxy + dx²−y² − (dxz + dyz)/2 − dz² is +0.66, with z along the axis of Vzz. These counts move charge from anions to cations, so they compare only between sites with like neighbours, and to about 0.03 electron. A positive imbalance makes Vzz more positive, but uneven p orbitals, which aren't counted, often outweigh it."]}, "run_times": {"this_property": ["r²SCAN+rVV10 single point with electric field gradients (42 atoms, 90 k-points): 16 s on 16 vCPUs (AMD EPYC).", "r²SCAN+rVV10 single point (42 atoms, 90 k-points): 22 s on 16 vCPUs (AMD EPYC).", "Together these used 10 vCPU-minutes."]}}